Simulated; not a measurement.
{"film": "amorphous Ga–Zn oxide (Ga:Zn = 1:1)", "defect": "an oxygen vacancy", "method": "Plane-wave PAW DFT in VASP 6.6.1, with the potentials In_d, Ga_d_GW, Zn, O and H, at 450 eV, in a periodic amorphous cell of about 72 metal atoms, made self-consistent at the one k-point (¼, ¼, ¼). Each run begins with a rough one in PBEsol, which in a charged cell gives a BRMIX warning, as it starts from neutral atoms. Every run is a single point at a structure that r²SCAN relaxed in our DFT code, in a cell that a learned potential had quenched. A defect's structure is a minimum from a search about one site. It needn't be the lowest there, nor its charge the stable one. The cell has one defect for about 100 O, and a uniform background cancels any charge. Its O are matched to the perfect film's by the least movement, which also names any vacant site, and a distance from the defect is from the nearest of that site and its H. r²SCAN and LAK are meta-GGAs, and HSE06 is a screened hybrid. A quadrupole coupling, as NMR sees it, is C_Q = eQV_zz/h, where V_zz is the largest principal value in size of the electric field gradient at the nucleus, with the atoms at rest and no spin. η is that tensor's asymmetry, from 0 to 1, and near 1 the sign of C_Q means little. Q is 2.85783 for ²H, −25.58 for ¹⁷O, 772 for ¹¹⁵In, 107 for ⁷¹Ga and 122 for ⁶⁷Zn, in mb (Pyykkö, Mol. Phys. 116, 1328, 2018), the last good to 8%. The cores are frozen, so their polarisation is left out. The atoms described are any H, any hydroxyl's O, the nearest metal to any H on metal and, where electrons are trapped, the nearby metal or pair of metals whose spheres gain most s electrons in r²SCAN. Beside an H, those must also match the metals that hold the electrons in our DFT code. If that leaves no O or no metal, the most changed one is added, which is that within 4 Å whose 1s level the defect moves most, up or down. In, Ga and Zn count as bonded to O within 2.65, 2.35 and 2.5 Å, and to H within 2.45, 2.2 and 2.25, and H to O within 1.3.", "film's_making": "The film is modelled by 8 cubic, periodic and stoichiometric cells of 162 atoms, with no surface and no hydrogen of their own. A learned potential cooled each from a melt, at 10 K/ps from 1,900 to 700 K, at no pressure. r²SCAN relaxed the cells to zero pressure, though a cube keeps a shear stress of about 1 GPa, and aged them: it put a vacancy (neutral, and +2) or a proton at each O, or a hydride beside each metal atom, relaxed, undid that and relaxed again, and kept any form that was over 0.04 eV lower with no O–O or metal–metal bond. A wider search can still find lower ones. A sputtered or ALD film isn't made so, and its structure may differ.", "known_errors": "Against PySCF's r²SCAN with all electrons in 11 small molecules, the gradients at In, Ga and Zn were on average 10 to 12% too small with the usual potentials, and 2 to 4% with semicore ones, which free the next s and p shells. With either they were about 4% too small at O, and 3% too large at H. In four cells of amorphous InGaZnO₄, semicore potentials raised In's by 10%, Ga's by 9% and Zn's by 4%. No value here is corrected for that. In five defects' cells with the usual potentials, a cutoff of 600 eV or four k-points moved an element's in r²SCAN by under 1% on average. No larger cell was tried, and no second code has repeated a film.", "lab_check": "Against seven measured couplings of Zn, Ga and O in crystalline oxides and hydroxides, r²SCAN's median miss was 20%, which misses our bar of 15%, LAK's 20% and HSE06's 18%. r²SCAN's were 20 to 26% too small at three Ga, 43% at the one Zn, and up to 17% too large at three O. With semicore potentials, which we tried afterwards, its median miss was 18%. We found none at In or H, or in a film.", "series": "Quadrupole couplings: oxygen vacancies in amorphous Ga–Zn oxide (Ga:Zn = 1:1)", "cell": {"name": "cell 5, site 148", "atoms_with_no_defect": "Ga36 Zn36 O90", "side_Å": 12.7, "film's_density_g/cm³": 5.17}, "charge": "+2", "metals_about_the_vacant_site_in_the_perfect_film": "Ga2Zn", "atoms_within_4_Å_of_the_defect_or_described_below,_by_their_numbers_in_this_cell,_xyz_in_Å": "the vacant site: 0.00 0.00 0.00; Ga 31: 1.69 -1.78 1.15; O 134: 1.02 -2.52 -0.35; O 160: -1.99 -0.16 -2.09; O 99: 1.24 -0.89 2.70; O 78: 2.76 1.32 -0.60; Ga 4: -1.84 1.32 2.19; O 153: -1.99 -0.44 2.48; O 139: -2.61 1.89 0.60; Ga 1: -2.93 1.11 -1.15; O 92: -2.09 -2.66 0.18; O 151: -0.30 2.06 2.71; Zn 48: -0.56 0.59 -3.35; Ga 11: -0.61 -3.39 -0.55; O 133: 0.30 2.21 -2.71; O 83: 3.29 -1.18 0.52; Ga 12: -2.20 -2.15 1.90; Zn 67: 2.15 2.00 -2.32; Zn 37: 0.93 0.81 3.55; Ga 16: 3.71 -0.20 -1.30; Zn 53: 1.04 3.82 0.12", "about_this_form": ["The film doesn't go back once this defect is undone, so its changes include a lasting rearrangement."], "nuclei": [{"nucleus": "¹⁷O of atom 139", "is": "the most changed O within 4 Å", "neighbours_(and_how_many_O_each_metal_has)": "Ga at 1.85 Å (4 O), Ga at 1.94 Å (4 O), Ga at 2.00 Å (5 O), Zn at 2.13 Å (4 O)", "from_the_defect_Å": 3.28, "in_the_perfect_film": "Ga at 1.92 Å (4 O), Ga at 1.95 Å (4 O), Ga at 1.98 Å (4 O), Zn at 2.22 Å (4 O)", "moved_from_there_Å": 0.27, "in_the_perfect_film_in_r²SCAN": {"C_Q_MHz": 3.7, "η": 0.74}, "C_Q_MHz": {"r²SCAN": 2.08, "LAK": 1.99, "HSE06": 2.16}, "η": {"r²SCAN": 0.84, "LAK": 0.76, "HSE06": 0.9}}, {"nucleus": "⁷¹Ga of atom 31", "is": "the most changed metal within 4 Å", "neighbours": "O at 1.80, 1.82, 1.85 and 1.98 Å; nearest metal Ga at 2.72 Å", "from_the_defect_Å": 2.71, "in_the_perfect_film": "O at 1.84, 1.84, 1.85 and 1.88 Å; nearest metal Ga at 3.10 Å", "moved_from_there_Å": 0.88, "in_the_perfect_film_in_r²SCAN": {"C_Q_MHz": 17.5, "η": 0.2}, "C_Q_MHz": {"r²SCAN": 31.1, "LAK": 31.1, "HSE06": 32.4}, "η": {"r²SCAN": 0.63, "LAK": 0.62, "HSE06": 0.64}}], "other_atoms_within_4_Å": {"columns": "the atom (and its neighbours), its distance from the defect in Å, C_Q in MHz in the perfect film in r²SCAN, the same here in r²SCAN, LAK and HSE06, and η here in r²SCAN", "rows": ["O 134 (Ga2Zn) 2.74 5.41 4.83 4.49 4.95 0.47", "O 160 (Ga2Zn) 2.89 5.46 5.18 4.97 5.26 0.86", "O 99 (Ga2Zn) 3.10 4.90 5.56 5.19 5.76 0.48", "O 78 (Ga2Zn) 3.12 4.33 4.42 4.09 4.57 0.31", "Ga 4 (4 O) 3.15 12.9 28.6 28.7 29.6 0.60", "O 153 (Ga2Zn) 3.21 5.71 -5.00 -4.64 -5.23 0.97", "Ga 1 (4 O) 3.34 -25.6 25.5 25.4 26.5 0.58", "O 92 (Ga2Zn) 3.39 5.44 5.03 4.59 5.23 0.81", "O 151 (Ga2Zn) 3.42 4.32 4.04 3.76 4.18 0.62", "Zn 48 (4 O) 3.45 14.7 13.5 13.8 14.2 0.80", "Ga 11 (4 O) 3.49 12.7 12.4 12.3 12.9 0.71", "O 133 (GaZn2) 3.51 4.91 4.30 3.88 4.49 0.51", "O 83 (Ga3) 3.53 5.32 5.23 4.98 5.39 0.32", "Ga 12 (4 O) 3.62 15.2 -19.2 -19.3 -20.0 0.89", "Zn 67 (4 O) 3.74 26.1 26.4 26.9 26.6 0.47", "Zn 37 (4 O) 3.76 -16.7 17.2 17.6 17.5 0.40", "Ga 16 (5 O) 3.93 -15.0 18.2 18.1 18.7 0.21", "Zn 53 (3 O) 3.96 40.6 48.1 48.4 49.3 0.83"]}, "run_times": ["r²SCAN ground state, with core levels and field gradients, in VASP, 2 runs (161 to 162 atoms): 508 to 818 s each on 16 vCPUs (AMD EPYC, Intel Xeon).", "LAK ground state, with core levels and field gradients, in VASP (161 atoms): 585 s on 16 vCPUs (AMD EPYC).", "HSE06 ground state, with core levels and field gradients, in VASP (161 atoms): 3,060 s on 16 vCPUs (Intel Xeon)."]}